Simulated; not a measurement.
{"formula": "TlCuMnTe2Se", "space_group": "P2_1/m", "property": "plasma frequency and Fermi velocity", "method": {"name": "r²SCAN+rVV10", "program": "The DFT code and BoltzTraP2 26.3.1", "known_error": "In our tests on 28 metals, its plasma frequencies missed the measured ones by 13% in the median and were mostly too high, most of all in the magnets Fe and FeSn, at 1.7 and 2.6 times the measured."}, "notes": ["BoltzTraP2 interpolated the bands from 1474 irreducible k-points. The sums over the Fermi surface are at 300 K, without spin–orbit coupling. The plasma frequency is Drude's, unscreened. All electrons are taken to have one mean free path λ, which isn't calculated. Correlations that make electrons heavier are left out.", "These are the figures of the magnetic order that is given, and can change much with that order.", "The remaining notes are on the crystal's structure and ground state.", "Without a U, r²SCAN+rVV10 can turn an insulating sulfide or selenide with moments into a metal, as r²SCAN did GaV₄S₈ in our tests, though most such metals had no gap in HSE06 either.", "r²SCAN+rVV10 can give a metal moments that are too large, or that the real one lacks, and can choose the wrong order."], "values": {"plasma_frequency_eV": 2.64, "rms_fermi_velocity_1e5_m_per_s": 4.25, "resistivity_times_mean_free_path_1e-16_ohm_m2": 32.3, "lowest_plasma_frequency_eV": 2.02, "highest_plasma_frequency_eV": 3.43, "resistivity_times_mean_free_path_along_best_axis_1e-16_ohm_m2": 20.2, "resistivity_times_mean_free_path_along_worst_axis_1e-16_ohm_m2": 50.5, "spin_polarisation_of_current_percent": 59}, "structure": {"cell": {"a": 8.351, "b": 3.913, "c": 9.755, "beta": 110.05}, "sites": [["Tl", "2e", 0.2471, 0.25, 0.2393], ["Cu", "2e", 0.4305, 0.25, 0.9132], ["Mn", "2e", 0.8306, 0.25, 0.3564], ["Te", "2e", 0.3984, 0.25, 0.6373], ["Te", "2e", 0.758, 0.25, 0.0569], ["Se", "2e", 0.9626, 0.25, 0.6312]], "relaxed_in": "r²SCAN+rVV10", "starting_structure": "a calculated one from the Open Quantum Materials Database"}, "ground_state": {"method": "r²SCAN+rVV10", "program": "dft", "energy_above_hull_meV_per_atom": 44, "magnetic_order": "ferromagnetic"}, "notes_on_the_results": {"notes": ["The plasma frequency is 3.43 eV along b, 2.27 at 15° from the normal to the bc plane and 2.02 at 15° from c, with a root mean square of 2.64.", "The resistivity times λ is 20.2 × 10⁻¹⁶ Ω m² along b, 42.7 at 18° from [101] and 50.5 at 8° from [10−1], with a harmonic mean of 32.3.", "The mean plasma frequency is 2.36 eV for the majority spin and 1.19 eV for the minority spin, which add in squares. In these sums the two spins have 0.27 and 0.10 states per eV and atom, with root-mean-square velocities of 4.42 and 3.72 × 10⁵ m/s. With one relaxation time, the current's spin polarisation is 59%, in favour of the majority spin."]}, "run_times": {"this_property": ["r²SCAN+rVV10 single point with band energies, 9 runs (12 atoms, 320 k-points, spin-polarised): from 48 s (bands at 198 k-points) to 2.7 min (bands at 320 k-points) on 16 vCPUs, summing to 17 min.", "BoltzTraP2, band interpolation and Boltzmann transport, 4 runs (12 atoms, 14 bands): from 4 s (74 irreducible k-points) to 16 s (1,474 irreducible k-points) on 4 vCPUs, summing to 29 s.", "Together these used 4.5 vCPU-hours."]}}